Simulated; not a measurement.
{"formula": "Mg4AuBi", "space_group": "Pmc2_1", "property": "electric field gradients and quadrupole couplings", "method": {"name": "r²SCAN", "program": "dft", "known_error": "These runs use's own PAW data, which differ from the ground state's."}, "notes": ["Spin–orbit coupling is left out, which can move the gradients at and beside Au and Bi. In our tests it moved some heavy elements' by next to nothing, and Bi's in Bi₂Se₃ by over half."], "caution": "Some of these results are doubtful; see the notes after them.", "structure": {"cell": {"a": 4.295, "b": 8.856, "c": 7.098}, "sites": [["Mg", "2a", 0, 0.1252, 0], ["Mg", "2a", 0, 0.3256, 0.4149], ["Mg", "2b", 0.5, 0.2192, 0.7066], ["Mg", "2b", 0.5, 0.4352, 0.0783], ["Au", "2a", 0, 0.3906, 0.7927], ["Bi", "2b", 0.5, 0.1093, 0.3038]], "relaxed_in": "r²SCAN", "starting_structure": "a calculated one, made by putting other elements into a structure from the Materials Project or the Crystallography Open Database and relaxing it with the learned potential PET-OMat"}, "values": {"sites": {"Mg1": {"Vzz_1e21_V_per_m2": -1.18, "asymmetry": 0.7, "isotope": "25Mg", "quadrupole_coupling_size_MHz": 5.66, "highest_NQR_line_MHz": 1.57}, "Mg2": {"Vzz_1e21_V_per_m2": 0.98, "asymmetry": 0.92, "isotope": "25Mg", "quadrupole_coupling_size_MHz": 4.71, "highest_NQR_line_MHz": 1.26}, "Mg3": {"Vzz_1e21_V_per_m2": 1.03, "asymmetry": 0.93, "isotope": "25Mg", "quadrupole_coupling_size_MHz": 4.95, "highest_NQR_line_MHz": 1.33}, "Mg4": {"Vzz_1e21_V_per_m2": 1.27, "asymmetry": 0.01, "isotope": "25Mg", "quadrupole_coupling_size_MHz": 6.12, "highest_NQR_line_MHz": 1.83}, "Au": {"Vzz_1e21_V_per_m2": -15.1, "asymmetry": 0.62, "isotope": "197Au", "quadrupole_coupling_size_MHz": 200, "highest_NQR_line_MHz": 106}, "Bi": {"Vzz_1e21_V_per_m2": 15.7, "asymmetry": 0.68, "Vzz_axis": "towards a neighbouring Mg", "isotope": "209Bi", "quadrupole_coupling_size_MHz": 160, "highest_NQR_line_MHz": 25.7}}}, "ground_state": {"method": "r²SCAN", "program": "dft", "energy_above_hull_meV_per_atom": 48, "magnetic_order": "none"}, "notes_on_the_results": {"notes": ["The gradients are for atoms at rest. Vzz is the tensor's principal value of largest size. A coupling is the size of eQVzz/h, for the isotope's tabulated quadrupole moment Q (Stone, IAEA, INDC(NDS)-0833, 2021, and for Bi arXiv:2503.19488). A site's number counts its element's sites in the structure's order.", "By Löwdin's projections in the DFT code, Bi's p orbital along the axis of Vzz holds 1.60 electrons, and the two across it 1.63 each on average. These counts move charge from anions to cations, so they compare only between sites with like neighbours, and to about 0.03 electron. In our tests an imbalance of under 0.2 electron followed the gradient poorly.", "The gradient at Au is less sure than the known error says. Those of linear gold(I) were 11 to 38% too small, and those of square-planar gold(III) up to 1.9 mm/s off, most of all where the measured one is near zero.", "At Mg1, Mg2, Mg3, Mg4 and Au, a coarser mesh of k-points may change the gradient by up to a quarter, or by 0.04 × 10²¹ V/m² where it is small.", "Where the asymmetry is near 1, Vzz's sign and axis say little.", "The remaining notes are on the crystal's structure and ground state.", "Another structure of this formula, one from Alexandria in space group P4/mmm, lies 28 meV per atom below the crystal."]}, "run_times": {"this_property": ["r²SCAN single point with electric field gradients (12 atoms, 720 k-points): 2.6 min on 4 vCPUs (Intel Xeon).", "r²SCAN single point with electric field gradients on a coarser k-mesh as a check (12 atoms, 320 k-points): 42 s on 4 vCPUs (Intel Xeon).", "r²SCAN single point (12 atoms, 320 k-points): 68 s on 4 vCPUs (AMD EPYC).", "Together these used 18 vCPU-minutes."]}}